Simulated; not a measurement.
{"formula": "W2C", "space_group": "Pbcn", "property": "dilute substitutional solute", "of": {"solute": "Ir"}, "method": {"name": "r²SCAN supercell, relaxed in a fixed cell and corrected for its strain", "program": "dft", "known_error": "In pure non-magnetic metals, plain r²SCAN missed 22 measured heats of solution by 0.13 eV on average and up to 0.5, 32 changes of volume by 0.6 Å³ and up to 3.8, with transition metals' the worst, and 18 bindings with a vacancy by 0.07 eV and up to 0.2, and all three heats at saturation were 0.3 to 0.7 eV too high; no compound was checked."}, "notes": ["One atom of Ir took the place of one of W or C in a supercell of 48 atoms that repeats every 9.3 Å, and the atoms were relaxed in the fixed cell. Each of two unlike sites was calculated.", "No site between the atoms was calculated. Each relaxation kept its starting symmetry, so a lower form with less would have been missed. Zero-point motion and the entropy of vibrations are left out.", "The values leave out spin–orbit coupling."], "structure": {"cell": {"a": 4.716, "b": 6.079, "c": 5.207}, "sites": [["W", "8d", 0.244, 0.1232, 0.0811], ["C", "4c", 0, 0.3788, 0.25]], "relaxed_in": "r²SCAN", "starting_structure": "a calculated one from the Materials Project"}, "values": {"replaces": "W", "heat_of_solution_from_its_element_eV": 1.28, "chemical_potential_of_the_replaced_atom_for_that_heat_from_its_element_eV": 0.0, "heat_of_solution_at_saturation_eV": 1.88, "change_of_volume_Å3_per_solute_atom": -0.3}, "ground_state": {"method": "r²SCAN", "program": "dft", "energy_above_hull_meV_per_atom": 110, "magnetic_order": "none"}, "notes_on_the_results": {"notes": ["Its heat of solution on W is 1.28 eV, counted from fcc Ir (space group Fm-3m). That is for the growth of the host that favours the solute most, with a chemical potential, counted from the element at 0 K, of 0.00 eV for W, in equilibrium with solid WC from the Materials Project. It would be 5.20 eV on C, in the growth that favours each. At saturation the heat on W is 1.88 eV, with chemical potentials, counted from the elements at 0 K, of −0.60 eV for Ir and 0.00 eV for W, in equilibrium with solid WC from the Materials Project and solid WIr from the Materials Project. The higher that is, the less dissolves. The host lies 110 meV per atom above its competing phases, which set the chemical potentials. Its own atoms' are on average that much higher, and one element's may be several times that, which would shift the heats.", "Relaxing moves the nearest atoms: 3 C by under 0.01 Å on average. By the cell's stress and the host's bulk modulus, each atom of Ir would shrink the crystal by 0.3 Å³, or 3% of a mean atom's volume. The Ir has next to no moment."]}, "run_times": {"this_property": ["Choice of a supercell: 2 s on 16 vCPUs (AMD EPYC).", "r²SCAN single point, 7 runs: from 10 s (12 atoms, 1,024 k-points) to 4.2 min (48 atoms, 256 k-points) on 16 vCPUs (AMD EPYC), summing to 9.6 min.", "r²SCAN relaxation in a fixed cell, 4 runs (48 atoms, 3×3×3 k-mesh): from 33 s (5 steps) to 98 s (12 steps) on 16 vCPUs (AMD EPYC), summing to 3.9 min.", "Together these used 3.6 vCPU-hours.", "Its runs, timed or not, include those on the perfect crystal, but not any shared ones behind its elements' energies and its competing phases."]}}